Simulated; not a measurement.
{"formula": "Al2O3", "space_group": "Pbca", "property": "relaxed structure and formation energy", "method": {"name": "r²SCAN", "program": "dft", "known_error": "On oxides and halides in our tests, it missed measured formation enthalpies by 0.07 eV per atom and volumes by 1% on average. Its competing phases and elements may have used any of our builds. Put on one zero, their energies agreed within 0.13 meV per atom in nine of ten, but about one magnetic run in fifty ended in another state."}, "notes": ["A learned potential took the relaxation's first steps, and DFT finished it. No distortion of lower symmetry was looked for, except any that an order of spins or orbitals brings, so the crystal may be unstable against one.", "The hull is built from a list of measured and predicted phases of these elements, in the same method. Most of those were relaxed by a learned potential and then loosely by DFT, which in a few left the potential's cell as it was.", "A label such as Al1 counts that element's sites, in the structure's order.", "The formation energy is relative to fcc Al and O₂ molecules.", "The gap in r²SCAN is typically 20 to 30% too narrow, by our tests."], "structure": {"cell": {"a": 4.782, "b": 5.042, "c": 13.955}, "sites": [["Al", "8c", 0.0003, 0.1834, 0.0731], ["Al", "8c", 0.0024, 0.2455, 0.3216], ["O", "8c", 0.1433, 0.1165, 0.2033], ["O", "8c", 0.1532, 0.6649, 0.5498], ["O", "8c", 0.1976, 0.5385, 0.8766]], "relaxed_in": "r²SCAN", "before_relaxation": {"source": "a calculated one from the Materials Project", "space_group": "Pbca", "cell": {"a": 4.778, "b": 5.034, "c": 13.938}, "sites": [["Al", "8c", 0, 0.1844, 0.073], ["Al", "8c", 0.0022, 0.2473, 0.3215], ["O", "8c", 0.1429, 0.1177, 0.2033], ["O", "8c", 0.1533, 0.6642, 0.5498], ["O", "8c", 0.1976, 0.537, 0.8767]]}}, "values": {"formation_energy_eV_per_atom": -3.256, "energy_above_hull_meV_per_atom": 52, "cohesive_energy_eV_per_atom": 6.4, "band_gap_eV": 6.71, "gap_is_direct": true, "least_direct_gap_eV": 6.71, "density_g_per_cm3": 4.03, "volume_Å3_per_atom": 8.41, "magnetic_order": "none", "dimensions_of_bonding": 3, "is_polar": false, "nearest_neighbours_Å": {"Al–O": 1.83}, "neighbours": {"Al1": "6 O at 1.83 to 1.97 Å [AlO₆ octahedron, angles 80 to 102°]", "Al2": "6 O at 1.87 to 2.03 Å [AlO₆ octahedron, angles 78 to 107°]", "O1": "4 Al at 1.87 to 2.03 Å", "O2": "4 Al at 1.85 to 2.00 Å", "O3": "4 Al (1 at 1.83, 1 at 1.87 and 2 at 1.96 Å)"}, "shortest_distances_of_other_pairs_Å": {"Al–Al": 2.65}, "lowest_mixture_of_other_formulas": [{"formula": "Al5O8", "space_group": "P6_3mc", "share_of_atoms": 0.975, "formation_energy_eV_per_atom": -3.071, "structure_is_from": "the Materials Project"}, {"formula": "Al", "share_of_atoms": 0.025}], "energy_above_that_mixture_meV_per_atom": -262}, "measured": ["Measured on Al2O3 (α, corundum, R-3c): band gap 8.75 eV.", "Measured on Al2O3 (α (corundum), R-3c): band gap 9.0 eV (approximate value).", "Measured on Al2O3 (phase not stated): band gap 8.7 eV (approximate value).", "Measured on Al2O3 (α, R-3c): band gap 8.8 eV (300 K).", "Measured on Al2O3 (phase not stated): cohesive energy 3077 kJ/mol (298 K, atomisation enthalpy at 25 C, from thermochemical cycle).", "Measured on Al2O3 (corundum, R-3c): cohesive energy 731 kcal/mol, or 6.34 eV per atom.", "Measured on Al2O3 (phase not stated): cohesive energy 6.386 eV per atom (heats of formation).", "Measured on Al2O3 (phase not stated): density 3980 kg/m³ (ceramic, 99.5% Al2O3).", "Measured on Al2O3 (phase not stated): density 4 g/cm³ (fibre).", "Measured on Al2O3 (phase not stated): formation enthalpy -1678.2 kJ/mol (298 K).", "Measured on Al2O3 (α (corundum), R-3c): formation enthalpy -1669.8 kJ/mol (298 K).", "Measured on Al2O3 (α, R-3c): formation enthalpy -1675.7 kJ/mol, or -3.4735 eV/atom.", "Measured on Al2O3 (R-3c): volume 8.53 Å³/atom (diffraction).", "Measured on Al2O3 (R-3c): volume 8.48 Å³/atom (diffraction).", "Measured on Al2O3 (R-3c): volume 8.47 Å³/atom (diffraction)."], "notes_on_the_results": {"notes": ["Through its 6 O, Al1 shares a face with 1 Al, edges with 3 Al, and corners with 9 Al (Al–O–Al 119 to 133°). Through its 6 O, Al2 shares a face with 1 Al, edges with 2 Al, and corners with 11 Al (Al–O–Al 110 to 132°).", "The crystal lies 52 meV per atom above another structure of this formula, a measured one (COD 2300448) in space group R-3c. That structure has a formation energy of −3.308 eV per atom and 8.5 Å³ per atom, and is listed with 10 atoms in its primitive cell. On its own mesh of k-points, that structure's gap is 7.1 eV in r²SCAN.", "No moments survive from a start with parallel spins.", "The band gap is direct, at Γ."]}, "run_times": {"relaxation_and_ground_state": ["The learned potential PET-MAD, first guess at the structure, which DFT may not use (40 atoms): 14 s on 4 vCPUs (AMD EPYC).", "r²SCAN single point, 2 runs (40 atoms): 12 s (32 k-points, spin-polarised) and 14 s (120 k-points) on 16 vCPUs (Intel Xeon).", "r²SCAN relaxation (40 atoms, 32 k-points, 5 steps): 6 s on 16 vCPUs (AMD EPYC).", "r²SCAN single point with band energies (40 atoms, 32 k-points, bands at 41 k-points): 8 s on 16 vCPUs (AMD EPYC).", "r²SCAN single point with band energies (40 atoms, 32 k-points, bands at 4 k-points): 18 s on 4 vCPUs (Intel Xeon).", "Together these used 13 vCPU-minutes."]}}